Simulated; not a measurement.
{"formula": "Ca2Au3In4Si2", "space_group": "Cmmm", "property": "relaxed structure and formation energy", "method": {"name": "r²SCAN", "program": "our DFT code", "known_error": "On alloys and other crystals with few anions or none in our tests, it missed measured formation enthalpies by 0.05 eV per atom and volumes by 1.5% on average. Its competing phases and elements may have used any of our builds. Put on one zero, their energies agreed within 0.13 meV per atom in nine of ten, but about one magnetic run in fifty ended in another state."}, "notes": ["A learned potential took the relaxation's first steps, and DFT finished it. No distortion of lower symmetry was looked for, except any that an order of spins or orbitals brings, so the crystal may be unstable against one.", "The values with spin–orbit coupling rest on a further run, with no atom moved. All the others leave it out. In our tests on six compounds, our DFT code and VASP differed by 0.01 eV per atom on average in the coupling's effect on the formation energy.", "The hull is built from a list of measured and predicted phases of these elements, in the same method. Most of those were relaxed by a learned potential and then loosely by DFT, which in a few left the potential's cell as it was.", "In our tests the cohesive energies of 22 transition metals missed by 0.4 eV per atom on average, and a compound carries its elements' errors in proportion.", "The states at the Fermi level are averaged over about 0.1 eV.", "A label such as Au1 counts that element's sites, in the structure's order.", "The formation energy is relative to fcc Ca, fcc Au, tetragonal In and diamond Si.", "Our list of phases has no other structure of this formula, so none was compared."], "structure": {"cell": {"a": 4.332, "b": 25.831, "c": 4.474}, "sites": [["Ca", "4i", 0, 0.1828, 0], ["Au", "2a", 0, 0, 0], ["Au", "4j", 0, 0.3635, 0.5], ["In", "4i", 0, 0.4306, 0], ["In", "4j", 0, 0.0665, 0.5], ["Si", "4j", 0, 0.2709, 0.5]], "relaxed_in": "r²SCAN", "before_relaxation": {"source": "a calculated one, made by putting other elements into a structure from the Materials Project or the Crystallography Open Database and relaxing it with the learned potential PET-OMat", "space_group": "Cmmm", "cell": {"a": 4.393, "b": 25.909, "c": 4.52}, "sites": [["Ca", "4i", 0, 0.1841, 0], ["Au", "2a", 0, 0, 0], ["Au", "4j", 0, 0.3629, 0.5], ["In", "4i", 0, 0.4298, 0], ["In", "4j", 0, 0.0671, 0.5], ["Si", "4j", 0, 0.2698, 0.5]]}}, "values": {"formation_energy_eV_per_atom": -0.496, "energy_above_hull_meV_per_atom": 39, "cohesive_energy_eV_per_atom": 3.53, "band_gap_eV": 0.0, "states_at_fermi_level_per_eV_per_atom": 0.35, "unenhanced_sommerfeld_coefficient_mJ_per_K2_per_mol_of_atoms": 0.82, "density_g_per_cm3": 7.87, "volume_Å3_per_atom": 22.76, "magnetic_order": "none", "formation_energy_with_spin_orbit_eV_per_atom": -0.514, "band_gap_with_spin_orbit_eV": 0.0, "states_at_fermi_level_with_spin_orbit_per_eV_per_atom": 0.35, "dimensions_of_bonding": 3, "is_polar": false, "nearest_neighbours_Å": {"Au–Si": 2.39, "Au–In": 2.81, "Ca–Si": 3.19}, "neighbours": {"Ca": "6 Si (2 at 3.19 and 4 at 3.34 Å), 4 Au at 3.34 Å and 4 In (2 at 3.64 and 2 at 3.75 Å)", "Au1": "8 In (4 at 2.81 and 4 at 2.82 Å) [cube]", "Au2": "1 Si at 2.39 Å, 4 In (2 at 2.82 and 2 at 2.83 Å) and 4 Ca at 3.34 Å", "In1": "4 Au (2 at 2.81 and 2 at 2.83 Å), 5 In (4 at 3.11 and 1 at 3.59 Å) and 2 Ca at 3.64 Å", "In2": "4 Au at 2.82 Å, 5 In (4 at 3.11 and 1 at 3.43 Å) and 2 Ca at 3.75 Å", "Si": "1 Au at 2.39 Å, 2 Si at 2.42 Å and 6 Ca (2 at 3.19 and 4 at 3.34 Å)"}, "lowest_mixture_of_other_formulas": [{"formula": "AuIn2", "space_group": "Fm-3m", "share_of_atoms": 0.364, "formation_energy_eV_per_atom": -0.312, "structure_is_from": "the Materials Project"}, {"formula": "Ca2AuSi3", "space_group": "Fmmm", "share_of_atoms": 0.364, "formation_energy_eV_per_atom": -0.688, "structure_is_by_analogy": true}, {"formula": "Ca2Au3In4", "space_group": "Pnma", "share_of_atoms": 0.273, "formation_energy_eV_per_atom": -0.626, "structure_is_from": "the Materials Project"}], "energy_above_that_mixture_meV_per_atom": 39}, "notes_on_the_results": {"notes": ["No moments survive from a start with parallel spins."]}, "run_times": {"relaxation_and_ground_state": ["The learned potential PET-MAD, first guess at the structure, which DFT may not use (11 atoms): 13 s on 4 vCPUs (AMD EPYC).", "Our DFT code, r²SCAN single point, 3 runs (11 atoms): from 11 s (48 k-points, spin-polarised) to 20 s (160 k-points, spin-polarised, light settings) on 4 vCPUs (AMD EPYC), summing to 42 s.", "Our DFT code, r²SCAN single point (11 atoms, 432 k-points): 18 s on 16 vCPUs (Intel Xeon).", "Our DFT code, r²SCAN relaxation, 2 runs (11 atoms): 14 s (432 k-points, 6 steps) and 19 s (160 k-points, 8 steps) on 16 vCPUs.", "Our DFT code, r²SCAN single point with band energies (11 atoms, 243 k-points, bands at 182 k-points): 8 s on 16 vCPUs (AMD EPYC).", "Our DFT code, r²SCAN single point with density of states (11 atoms, 100 k-points, 800-point k-mesh for the density of states): 12 s on 16 vCPUs (AMD EPYC).", "Our DFT code, r²SCAN+SOC single point with density of states (11 atoms, 100 k-points, 800-point k-mesh for the density of states): 38 s on 16 vCPUs (AMD EPYC).", "Together these used 33 vCPU-minutes."]}}